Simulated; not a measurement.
{"series": "Monolayers with Be on the site of a cation beside a vacancy on the site of an anion", "what_changes": "the host", "about": "These values are gathered from the members' own records, and the series may have further members that aren't given here. A pair of members is compared in the methods that have both. The methods disagree on it if two put it in opposite orders, each by more than any stated margin, and it's otherwise too close to tell if one is within that margin. Signs are counted likewise. A percentage is null where the mean size is within the margin. Agreement between methods doesn't show that they're right.", "quantities": [{"quantity": "the neutral defect's formation energy, with every element from its own phase, in eV", "methods_and_checks": ["Plane-wave DFT, of single defects or pairs in free-standing monolayers, in cells of 72 to 252 sites at Γ, with no spin–orbit coupling. Each charge's lowest shape and spin was searched for, and charged cells are corrected to a lone defect. HSE06, r²SCAN+rVV10 and rev-vdW-DF2 are relaxed on their own lattices. The screened hybrid, whose exact exchange follows the sheet's screening, is a single point on HSE06's structure. X_Y is X on a site of Y, v a vacancy, ad an adatom and i an interstitial. The levels missed their lab check, by about 15% of the gap against 12 that were measured on substrates, and ordered those no better than chance. HSE06's type of doping was right in 24 of 26 cases. No formation energy was checked against a measurement."], "members": [{"member": "Be_B–v_N in h-BN", "HSE06": 6.46, "r²SCAN+rVV10": 6.48, "rev-vdW-DF2": 6.16}, {"member": "Be_In–v_Se in InSe", "HSE06": 3.19, "r²SCAN+rVV10": 3.18, "rev-vdW-DF2": 2.59}, {"member": "Be_Sn–v_S in SnS₂", "HSE06": 0.97, "r²SCAN+rVV10": 1.33, "rev-vdW-DF2": 0.96}], "agreement": {"margin": 0.1, "all methods": {"on_each_member's_sign": {"agree": 3, "disagree": 0}, "on_each_pair's_order": {"agree": 3, "disagree": 0}}, "r²SCAN+rVV10 against HSE06": {"on_each_member's_sign": {"agree": 3, "disagree": 0}, "on_each_pair's_order": {"agree": 3, "disagree": 0}, "mean_difference": 0.123, "mean_absolute_difference_as_percent_of_the_mean_size": 3.7, "mean_absolute_difference_in_changes_between_members_as_percent_of_their_mean_size": 6.7}, "rev-vdW-DF2 against HSE06": {"on_each_member's_sign": {"agree": 3, "disagree": 0}, "on_each_pair's_order": {"agree": 3, "disagree": 0}, "mean_difference": -0.303, "mean_absolute_difference_as_percent_of_the_mean_size": 8.6, "mean_absolute_difference_in_changes_between_members_as_percent_of_their_mean_size": 10.7}}}, {"quantity": "the (+1/0) level, in eV above the middle of each method's own gap", "methods_and_checks": ["Plane-wave DFT, of single defects or pairs in free-standing monolayers, in cells of 72 to 252 sites at Γ, with no spin–orbit coupling. Each charge's lowest shape and spin was searched for, and charged cells are corrected to a lone defect. HSE06, r²SCAN+rVV10 and rev-vdW-DF2 are relaxed on their own lattices. The screened hybrid, whose exact exchange follows the sheet's screening, is a single point on HSE06's structure. X_Y is X on a site of Y, v a vacancy, ad an adatom and i an interstitial. The levels missed their lab check, by about 15% of the gap against 12 that were measured on substrates, and ordered those no better than chance. HSE06's type of doping was right in 24 of 26 cases. No formation energy was checked against a measurement."], "members": [{"member": "Be_B–v_N in h-BN", "note": "No such level was found in or near the gap."}, {"member": "Be_In–v_Se in InSe", "note": "HSE06's gap is 2.27 eV.", "HSE06": -0.15, "screened hybrid": -0.22, "r²SCAN+rVV10": -0.42, "rev-vdW-DF2": -0.24}, {"member": "Be_Sn–v_S in SnS₂", "note": "HSE06's gap is 2.52 eV. At the charge +1, r²SCAN+rVV10 has another shape or spin than HSE06, and rev-vdW-DF2 starts from that. In HSE06 the charge +1 is never the lowest (negative U).", "HSE06": -0.55, "screened hybrid": -0.63, "r²SCAN+rVV10": -0.64, "rev-vdW-DF2": -0.58}], "agreement": {"margin": 0.1, "all methods": {"on_each_member's_sign": {"agree": 2, "disagree": 0}, "on_each_pair's_order": {"agree": 1, "disagree": 0}}, "screened hybrid against HSE06": {"on_each_member's_sign": {"agree": 2, "disagree": 0}, "on_each_pair's_order": {"agree": 1, "disagree": 0}, "mean_difference": -0.075, "mean_absolute_difference_as_percent_of_the_mean_size": 21.4, "mean_absolute_difference_in_changes_between_members_as_percent_of_their_mean_size": 2.5}, "r²SCAN+rVV10 against HSE06": {"on_each_member's_sign": {"agree": 2, "disagree": 0}, "on_each_pair's_order": {"agree": 1, "disagree": 0}, "mean_difference": -0.18, "mean_absolute_difference_as_percent_of_the_mean_size": 51.4, "mean_absolute_difference_in_changes_between_members_as_percent_of_their_mean_size": 45.0}, "rev-vdW-DF2 against HSE06": {"on_each_member's_sign": {"agree": 2, "disagree": 0}, "on_each_pair's_order": {"agree": 1, "disagree": 0}, "mean_difference": -0.06, "mean_absolute_difference_as_percent_of_the_mean_size": 17.1, "mean_absolute_difference_in_changes_between_members_as_percent_of_their_mean_size": 15.0}}}, {"quantity": "the (0/-1) level, in eV above the middle of each method's own gap", "methods_and_checks": ["Plane-wave DFT, of single defects or pairs in free-standing monolayers, in cells of 72 to 252 sites at Γ, with no spin–orbit coupling. Each charge's lowest shape and spin was searched for, and charged cells are corrected to a lone defect. HSE06, r²SCAN+rVV10 and rev-vdW-DF2 are relaxed on their own lattices. The screened hybrid, whose exact exchange follows the sheet's screening, is a single point on HSE06's structure. X_Y is X on a site of Y, v a vacancy, ad an adatom and i an interstitial. The levels missed their lab check, by about 15% of the gap against 12 that were measured on substrates, and ordered those no better than chance. HSE06's type of doping was right in 24 of 26 cases. No formation energy was checked against a measurement."], "members": [{"member": "Be_B–v_N in h-BN", "note": "HSE06's gap is 5.67 eV.", "HSE06": 2.07, "screened hybrid": 2.29, "r²SCAN+rVV10": 1.69, "rev-vdW-DF2": 1.82}, {"member": "Be_In–v_Se in InSe", "note": "HSE06's gap is 2.27 eV.", "HSE06": 0.17, "screened hybrid": 0.16, "r²SCAN+rVV10": 0.05, "rev-vdW-DF2": 0.2}, {"member": "Be_Sn–v_S in SnS₂", "note": "HSE06's gap is 2.52 eV.", "HSE06": 1.36, "screened hybrid": 1.3, "r²SCAN+rVV10": 1.18}], "agreement": {"margin": 0.1, "all methods": {"on_each_member's_sign": {"agree": 2, "disagree": 0, "too_close_to_tell": 1}, "on_each_pair's_order": {"agree": 3, "disagree": 0}}, "screened hybrid against HSE06": {"on_each_member's_sign": {"agree": 3, "disagree": 0}, "on_each_pair's_order": {"agree": 3, "disagree": 0}, "mean_difference": 0.05, "mean_absolute_difference_as_percent_of_the_mean_size": 8.1, "mean_absolute_difference_in_changes_between_members_as_percent_of_their_mean_size": 14.7}, "r²SCAN+rVV10 against HSE06": {"on_each_member's_sign": {"agree": 2, "disagree": 0, "too_close_to_tell": 1}, "on_each_pair's_order": {"agree": 3, "disagree": 0}, "mean_difference": -0.227, "mean_absolute_difference_as_percent_of_the_mean_size": 18.9, "mean_absolute_difference_in_changes_between_members_as_percent_of_their_mean_size": 13.7}, "rev-vdW-DF2 against HSE06": {"on_each_member's_sign": {"agree": 2, "disagree": 0}, "on_each_pair's_order": {"agree": 1, "disagree": 0}, "mean_difference": -0.11, "mean_absolute_difference_as_percent_of_the_mean_size": 12.5, "mean_absolute_difference_in_changes_between_members_as_percent_of_their_mean_size": 14.7}}}]}